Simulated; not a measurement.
{"formula": "Sr2OBrCl", "space_group": "C2/m", "property": "band gap", "method": {"name": "HSE06, without phonons or spin–orbit coupling, but for the values that name the coupling", "program": "dft", "known_error": "In our tests on crystals other than halides to which it gave 4 to 6 eV, HSE06 missed 14 measured band gaps by 0.4 eV on average, nearly always too narrow, and 28 edges of absorption by as much, either way."}, "notes": ["HSE06's band edges were sought on its k-mesh, at points where the ground state's bands lie at or near their edges, and where its own levels pointed to a narrower gap. So a place that symmetry doesn't fix is usually taken from those bands, and is only rough.", "Coordinates of k are in the reciprocal axes of the conventional cell."], "values": {"band_gap_eV": 4.85, "gap_type": "indirect", "valence_top_at": "near k = (1, 0.4, −0.5)", "conduction_bottom_at": "Γ", "least_direct_gap_eV": 4.9, "least_direct_gap_at": "Γ", "band_gap_with_spin_orbit_eV": 4.84}, "structure": {"cell": {"a": 15.252, "b": 4.113, "c": 10.916, "beta": 129.15}, "sites": [["Sr", "4i", 0.0183, 0, 0.3342], ["Sr", "4i", 0.318, 0, 0.9467], ["O", "4i", 0.1455, 0, 0.913], ["Br", "4i", 0.353, 0, 0.3614], ["Cl", "4i", 0.4125, 0, 0.7715]], "relaxed_in": "r²SCAN+rVV10", "starting_structure": "a calculated one from the Alexandria database"}, "ground_state": {"method": "r²SCAN+rVV10", "program": "dft", "energy_above_hull_meV_per_atom": 71, "band_gap_eV": 3.98, "magnetic_order": "none"}, "notes_on_the_results": {"notes": ["The gap with spin–orbit coupling is HSE06's, less the 0.01 eV that the coupling takes from the gap in r²SCAN on this structure."]}, "run_times": {"this_property": ["HSE06 single point with band energies (10 atoms, 24 k-points, bands at 4 k-points): 9 s on 16 vCPUs (Intel Xeon).", "r²SCAN single point, 2 runs (10 atoms): 4 s (40 k-points) and 25 s (160 k-points) on 4 vCPUs.", "r²SCAN single point with band energies (10 atoms, 40 k-points, bands at 99 k-points): 7 s on 16 vCPUs (Intel Xeon).", "r²SCAN single point with band energies (10 atoms, 40 k-points, bands at 36 k-points): 20 s on 4 vCPUs (Intel Xeon).", "r²SCAN+SOC single point with band energies (10 atoms, 40 k-points, with a search for the band edges over many further k-points): 22 s on 16 vCPUs (Intel Xeon).", "Together these used 13 vCPU-minutes.", "Of these, the runs added for a study of the band edges with spin–orbit coupling (methods run: r²SCAN, r²SCAN+SOC) used 11 vCPU-minutes.", "A calculation may also rest on runs that weren't added for it."]}}